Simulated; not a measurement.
{"formula": "CaCo3As2", "space_group": "C2/m", "property": "plasma frequency and Fermi velocity", "method": {"name": "r²SCAN", "program": "The DFT code and BoltzTraP2 26.3.1", "known_error": "In our tests on 28 metals, its plasma frequencies missed the measured ones by 13% in the median and were mostly too high, most of all in the magnets Fe and FeSn, at 1.7 and 2.6 times the measured."}, "notes": ["BoltzTraP2 interpolated the bands from 908 irreducible k-points. The sums over the Fermi surface are at 300 K, without spin–orbit coupling. The plasma frequency is Drude's, unscreened. All electrons are taken to have one mean free path λ, which isn't calculated. Correlations that make electrons heavier are left out.", "These are the figures of the magnetic order that is given, and can change much with that order.", "The remaining notes are on the crystal's structure and ground state.", "r²SCAN puts the magnetic metals Cr, Fe and Co too low in energy beside many of their compounds, so one that has been made can seem unstable, most of all where that element is among its competing phases.", "r²SCAN can give a metal moments that are too large, or that the real one lacks, and can choose the wrong order."], "caution": "The crystal's structure or ground state is in some doubt; see the notes after the results.", "structure": {"cell": {"a": 14.746, "b": 3.86, "c": 7.273, "beta": 115.32}, "sites": [["Ca", "4i", 0.1464, 0, 0.0619], ["Co", "4i", 0.0429, 0, 0.392], ["Co", "4i", 0.3034, 0, 0.5367], ["Co", "4i", 0.4142, 0, 0.3577], ["As", "4i", 0.1904, 0, 0.6969], ["As", "4i", 0.4759, 0, 0.7988]], "relaxed_in": "r²SCAN", "starting_structure": "a calculated one from the Alexandria database"}, "values": {"plasma_frequency_eV": 2.6, "rms_fermi_velocity_1e5_m_per_s": 2.85, "resistivity_times_mean_free_path_1e-16_ohm_m2": 26.1, "lowest_plasma_frequency_eV": 1.85, "highest_plasma_frequency_eV": 3.48, "resistivity_times_mean_free_path_along_best_axis_1e-16_ohm_m2": 15.9, "resistivity_times_mean_free_path_along_worst_axis_1e-16_ohm_m2": 43.9, "spin_polarisation_of_current_percent": 83}, "ground_state": {"method": "r²SCAN", "program": "dft", "energy_above_hull_meV_per_atom": 82, "magnetic_order": "ferromagnetic", "kind_of_order_is_decided_in_this_method": false}, "notes_on_the_results": {"notes": ["The plasma frequency is 3.48 eV along b, 2.17 at 7° from a and 1.85 at 7° from the normal to the ab plane, with a root mean square of 2.60.", "The resistivity times λ is 15.9 × 10⁻¹⁶ Ω m² along b, 34.4 at 5° from a and 43.9 at 5° from the normal to the ab plane, with a harmonic mean of 26.1.", "The mean plasma frequency is 2.48 eV for the majority spin and 0.77 eV for the minority spin, which add in squares. In these sums the two spins have 0.22 and 0.27 states per eV and atom, with root-mean-square velocities of 4.08 and 1.13 × 10⁵ m/s. With one relaxation time, the current's spin polarisation is 83%, in favour of the majority spin.", "The remaining notes are on the crystal's structure and ground state.", "The magnetic order is undecided, since the lowest states are too close to rank with confidence."]}, "run_times": {"this_property": ["r²SCAN single point with band energies, 6 runs (12 atoms, 640 k-points, spin-polarised): from 44 s (bands at 454 k-points) to 2.4 min (bands at 320 k-points) on 16 vCPUs, summing to 7.9 min.", "BoltzTraP2, band interpolation and Boltzmann transport, 3 runs (12 atoms): from 4 s (15 bands, 121 irreducible k-points) to 9 s (16 bands, 908 irreducible k-points) on 4 vCPUs (AMD EPYC), summing to 18 s.", "Together these used 2.1 vCPU-hours."]}}